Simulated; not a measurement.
{"formula": "Sr2ZnMoO6", "space_group": "I4/m", "property": "Seebeck coefficient against doping and temperature", "of": {"carriers": "electrons"}, "method": {"name": "Boltzmann equation at a constant relaxation time, on HSE06's bands with spin–orbit coupling, as our own script fitted them to its levels and r²SCAN's", "program": "The DFT code and BoltzTraP2 26.3.1"}, "notes": ["BoltzTraP2 interpolated the bands from 544 k-points that symmetry leaves distinct, and misses further points near the edges by about 2 meV.", "Each mass is that of one parabolic band with as many electrons and the same conductivity or Seebeck coefficient.", "The values without an axis are for grains of all orientations side by side.", "While one sign of carrier conducts, the coefficient depends on how the relaxation time changes with energy, and not on its length. The second set of values has scattering in proportion to the density of states, which in doped crystals missed measurements by more, nearly always falling short, and sometimes had the wrong sign.", "Doping only moves the Fermi level in the static crystal's bands, which is crude at 10²¹ per cm³. Phonon drag and polarons are left out, and whether the crystal can be so doped or so heated isn't calculated.", "The remaining notes are on the crystal's structure and ground state.", "The gap in r²SCAN is typically 20 to 30% too narrow, by our tests."], "caution": "Some of these results are doubtful; see the notes after them.", "structure": {"cell": {"a": 5.562, "c": 8.019}, "sites": [["Sr", "4d", 0, 0.5, 0.25], ["Zn", "2a", 0, 0, 0], ["Mo", "2b", 0, 0, 0.5], ["O", "4e", 0, 0, 0.2607], ["O", "8h", 0.2189, 0.302, 0]], "relaxed_in": "r²SCAN", "starting_structure": "a measured one from the Crystallography Open Database"}, "values": {"net_doping_per_cm3": [1e+18, 1e+19, 1e+20, 1e+21], "seebeck_coefficient_microvolt_per_K": {"300 K": [-653, -455, -263, -108], "600 K": [-756, -558, -361, -178], "900 K": [-808, -610, -412, -220]}, "seebeck_coefficient_with_scattering_by_density_of_states_microvolt_per_K": {"300 K": [-586, -389, -199, -47], "600 K": [-680, -482, -286, -104], "900 K": [-738, -540, -342, -152]}, "seebeck_coefficient_by_axis_microvolt_per_K": {"a": {"300 K": [-656, -458, -266, -112], "600 K": [-760, -562, -366, -182], "900 K": [-812, -614, -416, -223]}, "c": {"300 K": [-650, -452, -260, -103], "600 K": [-751, -553, -356, -173], "900 K": [-803, -605, -407, -215]}}, "conductivity_over_relaxation_time_1e18_per_ohm_m_s": {"300 K": [0.015, 0.15, 1.5, 14], "600 K": [0.012, 0.12, 1.2, 11], "900 K": [0.0095, 0.095, 0.94, 8.7]}, "conductivity_over_relaxation_time_by_axis_1e18_per_ohm_m_s": {"a": {"300 K": [0.012, 0.12, 1.2, 11], "600 K": [0.01, 0.1, 1.0, 9.2], "900 K": [0.0079, 0.079, 0.78, 7.2]}, "c": {"300 K": [0.022, 0.22, 2.2, 19], "600 K": [0.017, 0.17, 1.7, 15], "900 K": [0.013, 0.13, 1.3, 12]}}, "fermi_level_above_the_conduction_band_bottom_eV": {"300 K": [-0.13, -0.07, -0.01, 0.09], "600 K": [-0.33, -0.21, -0.09, 0.05], "900 K": [-0.55, -0.38, -0.19, 0.0]}, "conductivity_mass_in_electron_masses": {"300 K": [1.8, 1.8, 1.9, 2.0], "600 K": [2.3, 2.3, 2.3, 2.5], "900 K": [3.0, 3.0, 3.0, 3.2]}, "seebeck_mass_in_electron_masses": {"300 K": [3.4, 3.4, 3.5, 3.9], "600 K": [3.8, 3.8, 3.8, 3.9], "900 K": [3.8, 3.8, 3.8, 3.8]}, "highest_power_factor_over_relaxation_time_1e10_W_per_m_K2_s": {"300 K": 16, "600 K": 35, "900 K": 42}, "doping_at_that_power_factor_per_cm3": {"300 K": 9e+20, "600 K": 1e+21, "900 K": 1e+21}, "seebeck_coefficient_at_that_power_factor_microvolt_per_K": {"300 K": -114, "600 K": -178, "900 K": -220}, "gap_of_these_bands_eV": 3.63}, "ground_state": {"method": "r²SCAN", "program": "dft", "energy_above_hull_meV_per_atom": 3, "magnetic_order": "none"}, "notes_on_the_results": {"notes": ["The bands are r²SCAN's, corrected by a fit to HSE06's own levels at 56 k-points. Near the edges the fit misses a point that is left out of it by about 10 meV, on average.", "The bands have a gap of 3.63 eV, against a gap of 2.50 eV in r²SCAN with spin–orbit coupling.", "Within 0.3 eV of their bottom, the conduction bands have minima at the zone-boundary point k = (0.5, 0.5, 0) (2 valleys), at the zone-boundary point k = (0, 0, 1) (one valley, 0.09 eV higher) and at Γ (one valley, 0.24 eV higher). Here k is in the reciprocal axes of the conventional cell. Valleys with a barrier of under 15 meV between them count as one.", "The highest power factor is sought among the dopings of 10¹⁷ to 10²¹ per cm³ that give the coefficient the carriers' own sign, and leave the Fermi level within 0.5 eV of the gap. At 600 and 900 K it is still rising at one of those limits."], "on_the_method": {"known_error": "In our only tests with gaps over 1 eV in r²SCAN, on three oxides and TiCoSb, whose gaps reach 2.2 eV, it fell short of all 14 measured coefficients, typically by a third."}}, "run_times": {"this_property": ["r²SCAN+SOC single point with band energies, 5 runs (10 atoms, 4×4×4 k-mesh): from 10 s (bands at 48 k-points) to 23 s (bands at 145 k-points) on 16 vCPUs (AMD EPYC), summing to 89 s.", "r²SCAN+SOC single point with band energies, 3 runs (10 atoms, 4×4×4 k-mesh): from 16 s (bands at 8 k-points) to 22 s (bands at 14 k-points) on 4 vCPUs (AMD EPYC), summing to 54 s.", "Gaussian-process model of a hybrid's correction to the bands, 4 runs: 3 to 4 s each on 4 vCPUs, summing to 14 s.", "HSE06+SOC single point with band energies, 3 runs (10 atoms, 4×4×4 k-mesh, light settings): from 68 s (bands at 12 k-points) to 83 s (bands at 18 k-points) on 16 vCPUs (AMD EPYC), summing to 3.7 min.", "BoltzTraP2, band interpolation and Boltzmann transport (10 atoms, 11 bands, 544 irreducible k-points): 7 s on 4 vCPUs (Intel Xeon).", "BoltzTraP2, band interpolation and search for valleys (10 atoms, 11 bands, 544 irreducible k-points): 4 s on 4 vCPUs (Intel Xeon).", "Together these used 88 vCPU-minutes."]}}